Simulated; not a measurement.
{"formula": "Cu2ZrSe3", "space_group": "C2/m", "property": "orbital make-up of the electronic states", "method": {"name": "r²SCAN, with Löwdin's projections of the states", "program": "our DFT code", "known_error": "In our tests on 61 crystals, our DFT code and VASP agreed within 0.05 eV on a centre and 1 point on a share nine times in ten, but another choice of orbitals often changes a share by 10 to 60% of itself, and typically moves a centre by 0.1 eV, or by 0.3 for an early metal's d and 0.7 for a metal's p."}, "notes": ["Our DFT code projects the states on free atoms' orbitals, made orthogonal by Löwdin's method, and our own script averages over energy, so counts and shares are approximate.", "A shell's centre is the mean energy of the middle 80% of its filled states, over all its element's atoms, and its marks are the means around their 10% and 90% points. Its count includes its share of the bonds, so a formally empty shell has one too.", "Energies are from the valence-band top, and states are counted down to −12 eV, or −17 for Zr 4d and Se 4p. A shell may have gaps between its marks, so its centre is a mean and needn't be a level. Weight in a distant band can pull a mark far out, and the centre too.", "The shares of the highest filled and the lowest empty state are means over any states that are degenerate with them. Those within 0.3 eV can differ, since a flatter band nearby can outweigh that state.", "The rest of the states lies in shells that aren't named, such as most elements' outer s, or in no orbital, as between the atoms. Most metals' empty p shells aren't projected on, so their neighbours' counts and shares take in part of that weight.", "These states are calculated without spin–orbit coupling, which would split Se 4p.", "The remaining notes are on the crystal's structure and ground state.", "r²SCAN puts Cu's and Ag's filled d levels too high, so such a compound's gap is typically 0.6 to 1.1 eV too narrow, and can close."], "structure": {"cell": {"a": 19.284, "b": 3.878, "c": 6.869, "beta": 97.23}, "sites": [["Cu", "4i", 0.0459, 0, 0.1596], ["Cu", "4i", 0.2899, 0, 0.5619], ["Zr", "4i", 0.3527, 0, 0.9558], ["Se", "4i", 0.0826, 0, 0.8311], ["Se", "4i", 0.2459, 0, 0.2188], ["Se", "4i", 0.4153, 0, 0.6468]], "relaxed_in": "r²SCAN", "starting_structure": "a calculated one, made by putting other elements into a structure from the Materials Project or the Crystallography Open Database and relaxing it with the learned potential PET-OMat"}, "values": {"filled_shells": {"Cu 3d": {"electrons_per_atom": 9.7, "centre_eV": -2.4, "lower_mark_eV": -3.9, "upper_mark_eV": -1.1}, "Zr 4d": {"electrons_per_atom": 2.8, "centre_eV": null, "lower_mark_eV": null, "upper_mark_eV": -0.9}, "Se 4p": {"electrons_per_atom": 4.7, "centre_eV": -3.33, "lower_mark_eV": -5.3, "upper_mark_eV": -0.9}}, "shares_within_0.3_eV_of_the_valence_band_top_percent": {"Se 4p": 52, "Cu 3d": 36, "Zr 4d": 10, "the rest": 3}, "shares_within_0.3_eV_of_the_conduction_band_bottom_percent": {"Zr 4d": 72, "Se 4p": 13, "Cu 3d": 5, "the rest": 10}, "shares_of_the_highest_filled_state_percent": {"Se 4p": 62, "Cu 3d": 27, "Zr 4d": 10, "the rest": 1}, "shares_of_the_lowest_empty_state_percent": {"Zr 4d": 74, "Se 4p": 12, "Cu 3d": 3, "the rest": 11}}, "ground_state": {"method": "r²SCAN", "program": "our DFT code", "energy_above_hull_meV_per_atom": 0, "magnetic_order": "none"}, "notes_on_the_results": {"notes": ["Part of Zr 4d lies far down, among the s bands, which pull its lower mark down to −8.9 eV, and can pull its centre too, which comes out at −3.19 eV, so neither is given as a value."]}, "run_times": {"this_property": ["Our DFT code, r²SCAN single point with density of states (12 atoms, 320 k-points, 1,800-point k-mesh for the density of states): 2.0 min on 16 vCPUs (AMD EPYC)."]}}